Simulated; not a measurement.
{"material": "amorphous SiO₂/largely crystalline HfO₂ with an oxide layer of 50% Gd and 50% Ti", "family": "dipole layers between amorphous silica and largely crystalline hafnia", "design": {"dopant": "Gd", "codopant": "Ti", "share": 50}, "added_cations_1e14_per_cm2": {"Gd": 3.63, "Ti": 3.63}, "method": "Learned potentials made this structure. NEP89 quenched the two films, and PET-MAD relaxed them, and then, with every mass set to 25 u, melted the middle of the stack at 5000 K, held it at 3200 K for 4.5 ps, cooled it to 1400 K in 9 ps and then to 100 K, and relaxed it. r²SCAN in VASP at 420 eV (PAW, Γ point, dipole correction) then relaxed it for up to 12 steps, towards 0.12 eV/Å. Atoms tagged 0 stayed where the potentials put them, and those tagged 2 moved as one body. A threshold shift is the vacuum step of a blank, which is the same stack with a layer of HfO₂, less this stack's. The learned potential is poor for open 4f shells, so it melted Y in place of Gd, and only the DFT relaxation tells the two apart. There Gd is trivalent, with its 4f electrons held in the core, so their levels are left out of the gap. Our DFT code has no PAW file of Eu, Gd or Yb with 4f in the core, so VASP calculated these cells. The undoped ones are our DFT code's.", "check_against_measurements": "This method missed its check: for six elements, differences between mean shifts were 0.32 V off, where 0.25 was allowed and predicting no change gives 0.44. That supports a large change's direction, and not its size. The other quantities are unchecked. Measured with Gd alone, in other stacks: about −0.35 V from a cap of unknown dose, though +0.11 V without the gate's silicon overlayer (Caraveo-Frescas et al., Applied Physics Letters, 2012). Measured with Ti alone, in other stacks: about +0.25 V for 1 nm of its oxide (Maeng et al., Applied Physics Letters 96, 082905, 2010).", "limits": "There is no silicon channel, gate metal or fixed charge, and the layer was put at the interface by hand. The potentials have no explicit long-range electrostatics. PET-MAD's energies favour large dipoles more than r²SCAN's do, so it probably exaggerates differences between layers. The slab's free faces can set its gap. The melt's height is fixed by an assumed volume for each oxide, which the added thickness mostly repeats.", "note": "This is one small glass. Its step scatters from glass to glass by 0.6 to 1.2 V, depending on the layer, so only the mean of many is a prediction. A state's shares are of its weight inside VASP's PAW spheres, and another division would give other shares.", "zero_of_the_shifts": "The blank only adds HfO₂ to HfO₂, which should shift nothing, yet its vacuum step lies 0.26 ± 0.05 V from that of the stack with no layer, for an unknown cause. So the zero of these shifts is unsure by about that much, and those from the blank were mostly more negative than the measured ones.", "threshold_shift_of_all_cells_V": {"mean": -0.309, "standard_error": 0.072, "cells": 126, "mean_from_the_stack_with_no_layer": -0.04}, "r2SCAN": {"vacuum_step_hafnia_less_silica_eV": -0.918, "slab_gap_eV": 3.113, "highest_filled_state_shares": {"O": 0.94, "Si": 0.0, "Hf": 0.05, "Ti": 0.0, "Gd": 0.01}, "lowest_empty_state_shares": {"O": 0.06, "Si": 0.0, "Hf": 0.02, "Ti": 0.91, "Gd": 0.01}, "threshold_shift_V": -0.666, "largest_force_left_eV_per_angstrom": 0.048, "dopants": {"Gd": {"effective_coordination_number": 5.72, "oxygen_bond_angstrom": 2.271, "share_of_its_oxygens_on_Si": 0.1, "share_of_its_oxygens_on_Hf": 0.7}, "Ti": {"effective_coordination_number": 4.06, "oxygen_bond_angstrom": 1.858, "share_of_its_oxygens_on_Si": 0.38, "share_of_its_oxygens_on_Hf": 0.44}}, "Si_O_Si_bridges": 44, "oxygens_on_one_Si": 8, "O_O_bonds": 0}, "structure_from_the_learned_potentials": {"cell_angstrom": [10.5, 10.5, 29.0], "elements": "O O Si O O O O Si O O O Si O O O Si O Si Si O O O O O O O Si O Si Si O O O Si O O Si O Si O Si O O O O Si O O Si O Si O O O O Si O O Si O O Si Si O O Si Si O Si Si O O O Hf O Hf O Hf Hf Hf Hf Hf O O O O O Hf O O O O O O O Hf O Hf O Hf O Hf O O Hf O Hf O Hf O O O Hf O O O O Hf O O O O O Hf O Hf Hf O O O Hf O Hf O O O O Hf O Hf O O O O Ti O Gd O O O O Ti O O O O O Ti Ti Gd O Gd Gd O O O", "tags": "0111011001111001111101001101100101010000011001100000110001111011000011011112221212222212111212112221222111221211112221221212112112111111222221211111111111111111111111", "positions_angstrom": [[8.967, 6.445, 8.206], [1.131, 4.654, 15.502], [0.446, 2.002, 10.719], [4.927, 6.697, 9.86], [9.405, 0.626, 8.092], [9.496, 7.384, 12.431], [9.366, 5.269, 10.441], [9.169, 3.607, 6.337], [5.308, 5.463, 5.378], [5.695, 4.272, 13.202], [0.001, 7.477, 15.102], [0.216, 7.655, 13.49], [3.584, 8.109, 11.735], [7.286, 8.563, 7.97], [1.901, 3.538, 7.619], [1.345, 0.228, 13.071], [9.387, 2.463, 10.598], [1.988, 4.274, 9.034], [9.747, 10.32, 9.436], [2.91, 9.611, 9.82], [4.008, 9.13, 7.458], [3.573, 4.691, 9.167], [6.119, 5.39, 7.811], [0.86, 5.498, 8.879], [5.079, 10.321, 11.243], [7.73, 1.639, 12.533], [3.455, 10.267, 8.454], [7.813, 5.498, 12.511], [3.6, 9.644, 11.293], [6.698, 5.622, 6.259], [3.082, 10.198, 5.297], [0.604, 0.563, 9.95], [2.336, 0.606, 7.63], [8.101, 1.503, 11.015], [7.866, 4.524, 5.912], [0.691, 1.525, 12.273], [9.377, 0.523, 6.465], [7.292, 7.122, 5.903], [1.704, 3.716, 6.016], [3.676, 7.601, 5.163], [1.979, 0.696, 6.035], [2.777, 10.488, 12.383], [7.881, 7.372, 10.37], [3.804, 6.419, 7.343], [4.608, 0.813, 8.977], [2.496, 5.519, 13.217], [6.745, 1.775, 10.136], [8.884, 2.026, 6.013], [8.414, 7.812, 8.88], [9.402, 3.874, 7.922], [4.685, 5.792, 8.534], [0.396, 0.261, 5.888], [1.443, 3.192, 10.177], [2.435, 3.839, 13.397], [2.661, 4.949, 5.453], [9.754, 5.168, 8.827], [0.123, 4.007, 5.655], [9.604, 2.89, 14.402], [6.404, 5.758, 13.287], [3.484, 5.548, 11.894], [8.602, 0.009, 10.564], [7.172, 8.71, 6.336], [8.677, 6.388, 11.426], [4.415, 2.364, 11.252], [8.358, 9.813, 5.967], [4.127, 9.036, 5.842], [3.829, 6.07, 5.76], [2.122, 2.226, 5.459], [4.424, 6.791, 11.404], [5.251, 1.229, 10.405], [5.762, 9.239, 5.67], [9.751, 8.746, 9.072], [0.625, 9.261, 13.213], [7.39, 3.197, 18.511], [2.002, 9.599, 18.207], [3.839, 9.427, 22.302], [0.337, 5.546, 23.782], [2.086, 1.591, 23.406], [7.361, 8.393, 18.445], [7.334, 4.183, 22.312], [5.602, 5.832, 19.738], [2.087, 6.843, 23.41], [9.077, 5.593, 21.831], [7.339, 7.991, 23.837], [9.075, 0.343, 21.819], [0.337, 7.989, 23.833], [3.825, 9.571, 20.039], [0.336, 4.18, 22.308], [0.543, 2.238, 16.43], [0.348, 9.824, 16.323], [7.343, 1.693, 19.958], [5.59, 8.313, 22.022], [4.97, 1.935, 14.007], [2.086, 5.592, 21.827], [9.16, 4.437, 18.27], [3.757, 8.606, 18.124], [7.334, 2.738, 23.835], [7.336, 9.429, 22.302], [9.083, 3.067, 22.019], [9.227, 5.918, 19.591], [9.086, 8.313, 22.018], [0.335, 9.428, 22.304], [7.331, 0.296, 23.777], [3.544, 1.919, 16.335], [2.095, 0.542, 16.522], [0.253, 9.766, 20.214], [9.082, 1.592, 23.405], [5.585, 3.066, 22.021], [9.075, 0.492, 19.714], [5.588, 5.595, 21.829], [3.891, 1.581, 19.87], [5.806, 1.815, 17.97], [0.31, 3.108, 18.478], [5.623, 9.6, 18.09], [3.838, 0.293, 23.775], [2.088, 3.064, 22.016], [0.337, 2.736, 23.828], [0.277, 7.991, 17.073], [5.584, 0.344, 21.817], [3.837, 7.988, 23.833], [7.365, 4.442, 20.178], [2.087, 8.313, 22.018], [9.056, 1.948, 18.081], [5.588, 6.842, 23.415], [7.334, 9.617, 20.151], [1.993, 0.42, 19.802], [5.584, 1.589, 23.405], [8.979, 7.269, 17.806], [3.845, 4.521, 20.189], [0.328, 0.296, 23.775], [5.6, 0.562, 19.681], [8.677, 9.895, 17.961], [2.113, 5.742, 19.698], [0.528, 6.918, 19.193], [4.209, 4.782, 16.424], [0.229, 1.776, 19.981], [7.333, 5.546, 23.793], [9.085, 6.844, 23.414], [3.833, 2.736, 23.835], [3.837, 4.18, 22.309], [2.084, 0.341, 21.822], [0.389, 4.497, 20.168], [3.836, 5.546, 23.784], [3.814, 6.93, 19.345], [5.97, 5.352, 16.509], [5.958, 6.929, 17.681], [9.246, 0.793, 16.241], [3.168, 6.171, 14.533], [1.946, 1.716, 18.262], [3.665, 9.709, 16.297], [5.681, 6.873, 12.398], [4.266, 3.072, 12.922], [7.394, 6.961, 19.879], [1.989, 4.495, 18.082], [6.467, 6.103, 14.854], [5.715, 4.447, 18.347], [2.239, 7.175, 17.069], [2.549, 5.564, 16.161], [0.798, 2.988, 14.74], [3.854, 3.083, 18.223], [7.335, 1.015, 15.394], [7.357, 2.822, 14.194], [5.288, 0.725, 16.047], [7.078, 3.901, 16.366], [1.216, 6.461, 12.936], [1.543, 0.992, 14.5]]}, "structure_after_r2SCAN": {"cell_angstrom": [10.5, 10.5, 29.0], "elements": "O O Si O O O O Si O O O Si O O O Si O Si Si O O O O O O O Si O Si Si O O O Si O O Si O Si O Si O O O O Si O O Si O Si O O O O Si O O Si O O Si Si O O Si Si O Si Si O O O Hf O Hf O Hf Hf Hf Hf Hf O O O O O Hf O O O O O O O Hf O Hf O Hf O Hf O O Hf O Hf O Hf O O O Hf O O O O Hf O O O O O Hf O Hf Hf O O O Hf O Hf O O O O Hf O Hf O O O O Ti O Gd O O O O Ti O O O O O Ti Ti Gd O Gd Gd O O O", "tags": "0111011001111001111101001101100101010000011001100000110001111011000011011112221212222212111212112221222111221211112221221212112112111111222221211111111111111111111111", "positions_angstrom": [[8.967, 6.445, 8.206], [1.292, 4.671, 15.404], [0.534, 1.966, 10.66], [4.96, 6.731, 9.826], [9.405, 0.626, 8.092], [9.609, 7.387, 12.406], [9.385, 5.258, 10.44], [9.169, 3.607, 6.337], [5.308, 5.463, 5.378], [5.765, 4.326, 13.189], [0.173, 7.473, 15.059], [0.353, 7.633, 13.445], [3.675, 8.131, 11.756], [7.286, 8.563, 7.97], [1.901, 3.538, 7.619], [1.471, 0.209, 13.013], [9.485, 2.442, 10.508], [2.003, 4.282, 9.029], [9.817, 10.294, 9.404], [2.968, 9.582, 9.826], [4.008, 9.13, 7.458], [3.585, 4.699, 9.159], [6.119, 5.39, 7.811], [0.86, 5.498, 8.879], [5.205, 10.306, 11.188], [7.736, 1.731, 12.387], [3.455, 10.267, 8.454], [7.902, 5.52, 12.517], [3.717, 9.65, 11.268], [6.698, 5.622, 6.259], [3.082, 10.198, 5.297], [0.692, 0.535, 9.87], [2.336, 0.606, 7.63], [8.186, 1.5, 10.908], [7.866, 4.524, 5.912], [0.77, 1.464, 12.205], [9.377, 0.523, 6.465], [7.292, 7.122, 5.903], [1.704, 3.716, 6.016], [3.676, 7.601, 5.163], [1.979, 0.696, 6.035], [2.92, 10.543, 12.337], [7.931, 7.391, 10.388], [3.804, 6.419, 7.343], [4.608, 0.813, 8.977], [2.607, 5.487, 13.152], [6.869, 1.684, 9.95], [8.884, 2.026, 6.013], [8.414, 7.812, 8.88], [9.402, 3.874, 7.922], [4.685, 5.792, 8.534], [0.396, 0.261, 5.888], [1.521, 3.178, 10.169], [2.561, 3.805, 13.317], [2.661, 4.949, 5.453], [9.754, 5.168, 8.827], [0.123, 4.007, 5.655], [9.785, 2.85, 14.316], [6.482, 5.797, 13.261], [3.57, 5.551, 11.82], [8.727, -0.013, 10.586], [7.172, 8.71, 6.336], [8.751, 6.406, 11.425], [4.617, 2.396, 11.176], [8.358, 9.813, 5.967], [4.127, 9.036, 5.842], [3.829, 6.07, 5.76], [2.122, 2.226, 5.459], [4.496, 6.814, 11.378], [5.374, 1.211, 10.337], [5.762, 9.239, 5.67], [9.775, 8.727, 9.026], [0.798, 9.223, 13.141], [7.618, 3.198, 18.413], [2.235, 9.576, 18.135], [4.069, 9.433, 22.174], [0.568, 5.552, 23.654], [2.316, 1.596, 23.278], [7.583, 8.398, 18.367], [7.565, 4.189, 22.184], [5.814, 5.841, 19.641], [2.318, 6.848, 23.282], [9.308, 5.599, 21.703], [7.57, 7.997, 23.709], [9.305, 0.348, 21.691], [0.567, 7.994, 23.705], [4.068, 9.554, 19.94], [0.567, 4.186, 22.18], [0.78, 2.264, 16.353], [0.578, 9.802, 16.275], [7.572, 1.694, 19.846], [5.82, 8.318, 21.894], [5.136, 1.928, 13.928], [2.316, 5.598, 21.699], [9.384, 4.438, 18.176], [3.989, 8.601, 18.053], [7.565, 2.744, 23.707], [7.567, 9.435, 22.175], [9.314, 3.072, 21.891], [9.44, 5.914, 19.489], [9.316, 8.318, 21.89], [0.566, 9.434, 22.176], [7.562, 0.302, 23.649], [3.753, 1.867, 16.206], [2.314, 0.507, 16.439], [0.467, 9.764, 20.089], [9.313, 1.598, 23.277], [5.815, 3.072, 21.893], [9.303, 0.502, 19.601], [5.818, 5.601, 21.701], [4.124, 1.544, 19.738], [6.053, 1.811, 17.859], [0.527, 3.106, 18.381], [5.846, 9.596, 17.994], [4.069, 0.299, 23.648], [2.319, 3.069, 21.888], [0.567, 2.742, 23.7], [0.494, 7.986, 17.025], [5.814, 0.349, 21.689], [4.068, 7.993, 23.705], [7.598, 4.443, 20.066], [2.317, 8.319, 21.89], [9.285, 1.96, 17.985], [5.819, 6.848, 23.287], [7.563, 9.618, 20.045], [2.208, 0.411, 19.687], [5.815, 1.595, 23.278], [9.197, 7.275, 17.751], [4.06, 4.526, 20.077], [0.559, 0.301, 23.647], [5.84, 0.56, 19.569], [8.863, 9.91, 17.853], [2.335, 5.722, 19.593], [0.756, 6.896, 19.085], [4.408, 4.796, 16.334], [0.453, 1.77, 19.872], [7.564, 5.552, 23.665], [9.316, 6.849, 23.286], [4.064, 2.741, 23.707], [4.067, 4.185, 22.181], [2.314, 0.346, 21.695], [0.625, 4.488, 20.054], [4.067, 5.551, 23.656], [4.02, 6.911, 19.231], [6.165, 5.373, 16.459], [6.149, 6.957, 17.61], [9.469, 0.81, 16.106], [3.334, 6.141, 14.432], [2.155, 1.696, 18.158], [3.846, 9.659, 16.223], [5.768, 6.897, 12.353], [4.41, 3.064, 12.859], [7.603, 6.954, 19.779], [2.188, 4.495, 17.957], [6.593, 6.182, 14.812], [5.947, 4.459, 18.264], [2.435, 7.176, 16.974], [2.728, 5.562, 16.094], [0.989, 2.994, 14.662], [4.076, 3.063, 18.095], [7.55, 1.039, 15.238], [7.534, 2.898, 14.11], [5.526, 0.649, 15.942], [7.289, 3.923, 16.295], [1.311, 6.407, 12.882], [1.664, 0.962, 14.444]]}, "run_times": ["melt and quench of 2 cells with the learned potential PET-MAD, 64 runs (166 atoms): 3,699 to 5,642 s each on 4 vCPUs (AMD EPYC).", "r²SCAN relaxation in VASP, 128 runs (166 atoms): 1,316 to 18,866 s each on 16 vCPUs (AMD EPYC, Intel Xeon).", "HSE06 single point in VASP, 4 runs (166 atoms): 1,279 to 2,992 s each on 16 vCPUs (AMD EPYC, Intel Xeon)."]}